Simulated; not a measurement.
{"formula": "CaPtZn", "space_group": "Pnma", "property": "orbital make-up of the electronic states", "method": {"name": "r²SCAN, with Löwdin's projections of the states", "program": "our DFT code", "known_error": "In our tests on 61 crystals, our DFT code and VASP agreed within 0.05 eV on a centre and 1 point on a share nine times in ten, but another choice of orbitals often changes a share by 10 to 60% of itself, and typically moves a centre by 0.1 eV, or by 0.3 for an early metal's d and 0.7 for a metal's p."}, "notes": ["Our DFT code projects the states on free atoms' orbitals, made orthogonal by Löwdin's method, and our own script averages over energy, so counts and shares are approximate.", "A shell's centre is the mean energy of the middle 80% of its filled states, over all its element's atoms, and its marks are the means around their 10% and 90% points. Its count includes its share of the bonds, so a formally empty shell has one too.", "In our tests against measurement (in arXiv:1505.05245 and arXiv:2007.11150), r²SCAN put the d states of Zn and Cd 1.6 to 3.2 eV too high.", "Energies are from the Fermi level, and states are counted down to −12 eV, or −17 for Zn 3d. A shell may have gaps between its marks, so its centre is a mean and needn't be a level. Weight in a distant band can pull a mark far out, and the centre too.", "Densities of states are of both spins, and are converged to about 5%, except beside narrow peaks and in dips. Those at the Fermi level are averaged over about 0.1 eV, so beside a steep edge they take in its tail.", "The empty d shell of Ca is projected on for the shares, and not for the counts.", "The d shell of Ca is wide enough to take in part of the neighbours' states, so its weight at the Fermi level can be too high.", "These states are calculated without spin–orbit coupling, which would split Pt 5d."], "caution": "Some of these results are doubtful; see the notes after them.", "values": {"filled_shells": {"Pt 5d": {"electrons_per_atom": 9.5, "centre_eV": -3.14, "lower_mark_eV": -4.5, "upper_mark_eV": -2.4}, "Zn 3d": {"electrons_per_atom": 10.0, "centre_eV": -7.36, "lower_mark_eV": -7.5, "upper_mark_eV": -7.1}}, "states_at_the_fermi_level_per_eV_per_atom": 0.33, "mean_states_per_eV_per_atom_in_ranges_from_the_fermi_level": {"−1.5 to 0 eV": 0.28, "−0.3 to 0 eV": 0.28, "0 to 0.3 eV": 0.37, "0 to 1.5 eV": 0.51}, "shares_at_the_fermi_level_percent": {"Ca 3d": 27, "Pt 5d": 14, "Zn 3d": 1, "the rest": 58}, "states_at_the_fermi_level_per_eV_per_atom_of_its_element": {"Ca 3d": 0.26, "Pt 5d": 0.14, "Zn 3d": 0.006}}, "structure": {"cell": {"a": 7.079, "b": 4.348, "c": 7.656}, "sites": [["Ca", "4c", 0.0118, 0.25, 0.191], ["Pt", "4c", 0.2881, 0.25, 0.8967], ["Zn", "4c", 0.1625, 0.25, 0.5772]], "relaxed_in": "r²SCAN", "starting_structure": "a calculated one from the Open Quantum Materials Database"}, "ground_state": {"method": "r²SCAN", "program": "our DFT code", "energy_above_hull_meV_per_atom": 0, "magnetic_order": "none"}, "notes_on_the_results": {"notes": ["Within 1.5 eV of the Fermi level the density of states, per eV and atom and averaged over about 0.1 eV, is highest (0.63) at +1.40 eV. Within 1.5 eV of the Fermi level it is lowest (0.19) at −0.60 eV.", "The rest of the states lies in shells that aren't named, such as most elements' outer s, or in no orbital, as between the atoms. At the Fermi level it is so large that the named shells are a poor description. Most metals' empty p shells aren't projected on, so their neighbours' counts and shares take in part of that weight."]}, "run_times": {"this_property": ["Our DFT code, r²SCAN single point with density of states, 2 runs (12 atoms, 200 k-points, 1,350-point k-mesh for the density of states): 25 to 28 s each on 16 vCPUs (AMD EPYC).", "Of these, the runs added for the analysis of the shells (methods run: r²SCAN) used 7.5 vCPU-minutes.", "Of these, the runs added for the analysis of the Fermi level (methods run: r²SCAN) used 6.7 vCPU-minutes.", "A calculation may also rest on runs that weren't added for it."]}}